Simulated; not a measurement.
{"formula": "Bi4Ge3O12", "space_group": "I-43d", "property": "relaxed structure and ground state", "method": {"name": "SCAN", "program": "VASP 6.6.1", "in_general": "The crystal is relaxed with density functional theory in VASP, a plane-wave PAW code, using SCAN, a meta-GGA functional, with spin. DFT starts from a learned potential's guess (PET-MAD or PET-OMat) where that lies near the starting structure, and from the starting structure too where the guess goes far. A few collinear magnetic orders are tried wherever a moment survives, and the relaxation keeps the starting symmetry unless such an order lowers it. All this is at 0 K, for perfectly ordered crystals, without zero-point energy, spin–orbit coupling, a Hubbard U or long-range dispersion forces. VASP gives the energies, forces and stresses, and our own optimiser moves the atoms and the cell, with the stress corrected for the finite cutoff.", "caveats": ["Spin–orbit coupling, which is left out, may narrow this gap. In our tests on 266 insulators with bismuth, pooled over methods from PBE and r²SCAN to hybrids and G₀W₀, it took 0.45 eV off the gap in the median, and up to 1.7."]}, "structure": {"cell": {"a": 10.509}, "sites": [["Bi", "16c", 0.0854, 0.0854, 0.0854], ["Ge", "12a", 0.375, 0, 0.25], ["O", "48e", 0.0391, 0.1245, 0.6788]], "relaxed_in": "SCAN", "starting_structure": "a measured one from the Crystallography Open Database", "before_relaxation": {"space_group": "I-43d", "cell": {"a": 10.524}, "sites": [["Bi", "16c", 0.0875, 0.0875, 0.0875], ["Ge", "12a", 0.375, 0, 0.25], ["O", "48e", 0.0377, 0.1233, 0.6805]]}}, "values": {"volume_Å3_per_atom": 15.27, "density_g_per_cm3": 7.13, "formation_energy_eV_per_atom": -1.499, "band_gap_eV": 3.97, "least_direct_gap_eV": 4.0, "magnetic_order": "none"}, "measured": ["Measured at an unlisted temperature: a = 10.524 Å (Kristallografiya 35, 361, 1990; COD 1536787). The relaxed volume is 0.4% smaller. In the measured cell, the relaxed fractional coordinates put every atom within 0.04 Å of its measured place."], "notes_on_the_results": {"notes": ["Relaxed Bi₄Ge₃O₁₂: space group I-43d, 38 atoms in the primitive cell, 15.27 Å³ per atom, 7.13 g/cm³", "Neighbours: Bi has 6 O (3 at 2.19 and 3 at 2.58 Å). Ge has 4 O at 1.76 Å [GeO₄ tetrahedron, angles 105 to 118°]. O has 1 Ge at 1.76 Å and 2 Bi at 2.19 and 2.58 Å. The shortest Bi–Ge distance is 3.61 Å and Bi–Bi 3.90 Å.", "Formation energy: −1.499 eV per atom, from rhombohedral Bi (space group R-3m), Ge (space group Fd-3m) and O₂ molecules.", "Magnetism: no moments survive from a start with parallel spins.", "Band gap (SCAN): 3.97 eV, indirect, from H to a point near k = (0.73, 0.07, 0). At their nearest, the two edges' k-points lie 0.16 Å⁻¹ apart. The least direct gap is 4.00 eV, at a point near k = (0.8, 0, 0). Spin–orbit coupling, which is left out, may narrow this gap. In our tests on 266 insulators with bismuth, pooled over methods from PBE and r²SCAN to hybrids and G₀W₀, it took 0.45 eV off the gap in the median, and up to 1.7. Here k is in the reciprocal axes of the conventional cell."]}, "run_times": {"this_calculation": ["The learned potential PET-MAD, first guess at the structure, which DFT may not use (38 atoms): 11 s on 4 vCPUs (AMD EPYC).", "VASP, SCAN single point, 2 runs (38 atoms): 11 min (32 k-points) and 12 min (2×2×2 k-mesh, spin-polarised, light settings) on 16 vCPUs (Intel Xeon).", "The learned potential PET-OMat, finite-difference Hessian to precondition DFT's relaxation (38 atoms): 11 s on 4 vCPUs (AMD EPYC).", "VASP, SCAN relaxation (38 atoms, 2×2×2 k-mesh, 4 steps): 17 min on 16 vCPUs (AMD EPYC).", "VASP, SCAN single point with band energies (38 atoms, 3×3×3 k-mesh, bands at 34 k-points): 29 min on 16 vCPUs (Intel Xeon).", "Together these used 19 vCPU-hours."]}}